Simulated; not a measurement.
{"formula": "Rb2AgCaCl6", "space_group": "P4/mmm", "property": "magnetic ground state among collinear orders", "method": {"name": "r²SCAN+rVV10", "program": "dft", "known_error": "On oxides and halides that come out as metals without a U in our tests, it told rightly whether a magnet has a net moment or is an antiferromagnet in 25 of 44, and gave moments to 32 of 38 that have no magnetic order. Its competing phases and elements may have used any of our builds. Put on one zero, their energies agreed within 0.13 meV per atom in nine of ten, but about one magnetic run in fifty ended in another state."}, "caution": "Some of these results are doubtful; see the notes after them.", "structure": {"cell": {"a": 5.213, "c": 10.363}, "sites": [["Rb", "2g", 0, 0, 0.2365], ["Ag", "1c", 0.5, 0.5, 0], ["Ca", "1d", 0.5, 0.5, 0.5], ["Cl", "2e", 0, 0.5, 0.5], ["Cl", "2f", 0, 0.5, 0], ["Cl", "2h", 0.5, 0.5, 0.2403]], "relaxed_in": "r²SCAN+rVV10", "starting_structure": "a calculated one from the Alexandria database"}, "values": {"magnetic_order": "none", "kind_of_order_is_decided_in_this_method": true, "net_moment_μB_per_formula_unit": 0.0}, "ground_state": {"method": "r²SCAN+rVV10", "program": "dft", "energy_above_hull_meV_per_atom": 46}, "notes_on_the_results": {"notes": ["Weak moments appear on a coarse mesh of k-points, but not on the finest.", "By the formula's charges, there are holes on its Ag or its anions, which r²SCAN+rVV10 may spread too far. So the real crystal may have moments or a gap, as most other salts with such holes do in our calculations."]}}